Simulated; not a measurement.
{"formula": "Pd2F5", "space_group": "C2/c", "property": "magnetic moments under pressure", "method": {"name": "r²SCAN, from cells of slightly less and more volume with the shape and atoms relaxed, at 0 K", "program": "dft", "known_error": "In our tests of r²SCAN on three strongly magnetic metals, the net moment's fall with pressure was within 12% of the measured one in two of them, but three times too small in YFe₂, and in 29 crystals whose d ln m/d ln V was 1 or more, another meta-GGA found no magnetic order in half, and typically differed by a factor of two in the rest."}, "notes": ["The remaining notes are on the crystal's structure and ground state.", "Without a U, r²SCAN can turn an insulating oxide or halide with moments into a metal.", "r²SCAN can give a metal moments that are too large, or that the real one lacks, and can choose the wrong order."], "caution": "Some of these results are doubtful; see the notes after them.", "values": {"log_moment_slope_with_log_volume": -0.21, "hydrostatic_bulk_modulus_GPa": 63.3}, "structure": {"cell": {"a": 12.993, "b": 4.878, "c": 5.97, "beta": 102.28}, "sites": [["Pd", "8f", 0.1436, 0.2428, 0.2883], ["F", "4e", 0, 0.4136, 0.25], ["F", "8f", 0.1017, 0.0827, 0.9538], ["F", "8f", 0.2033, 0.4178, 0.64]], "relaxed_in": "r²SCAN", "starting_structure": "a calculated one from the Alexandria database"}, "ground_state": {"method": "r²SCAN", "program": "dft", "energy_above_hull_meV_per_atom": 53, "magnetic_order": "antiferromagnetic"}, "notes_on_the_results": {"notes": ["With 2% less and more volume (steps of 0.02 in ln V), and the shape and atoms relaxed, in the same magnetic order, the pressure changes by +1.34 and −1.19 GPa, which is a bulk modulus of 63.3 GPa. Each 1% of volume changes a by 0.10%, b by 0.48% and c by 0.38%, and the angles too.", "The integral of the spin density's size, which is 0.36 μB per atom, changes by +0.41% when squeezed and by −0.44% when stretched, so d ln m/d ln V is −0.21.", "A small strain leads to a lower energy, so the structure may be unstable, and these results are for it with its symmetry kept.", "The remaining notes are on the crystal's structure and ground state.", "Against the structure on which the magnetic orders were first compared, the lowest one's relaxation strains the crystal by up to 3.4% and shifts atoms by up to 0.04 Å."]}, "run_times": {"this_property": ["r²SCAN relaxation in a fixed cell, 9 runs (14 atoms, 540 k-points, spin-polarised): from 56 s (1 step) to 2.4 min (5 steps) on 16 vCPUs, summing to 14 min."]}}